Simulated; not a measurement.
{"formula": "C9H10O4", "space_group": "P1", "property": "band gap under pressure", "method": {"name": "r²SCAN+rVV10, from cells of slightly less and more volume with the shape and atoms relaxed, at 0 K", "program": "dft", "known_error": "In our tests of r²SCAN on nine mostly stiff crystals without moments, the gap's dE/d ln V was on average 1.0 eV from the measured one and its dE/dP 7 meV per GPa, though a soft crystal's error per GPa can be many times that."}, "notes": ["Its molecules, chains or layers are only weakly bound to one another, so the modulus, and any slope per GPa, is rough.", "The remaining notes are on the crystal's structure and ground state.", "In a crystal of molecules, the gap in r²SCAN+rVV10 was typically 35 to 45% narrower than by G₀W₀ in our tests."], "structure": {"cell": {"a": 4.242, "b": 5.537, "c": 8.645, "alpha": 80.73, "beta": 79.02, "gamma": 84.37}, "sites": [["C", "1a", 0, 0, 0], ["C", "1a", 0.0336, 0.2021, 0.222], ["C", "1a", 0.1836, 0.7964, 0.0626], ["C", "1a", 0.2179, -0.0003, 0.2849], ["C", "1a", 0.2884, 0.7953, 0.2044], ["C", "1a", 0.3471, 0.0117, 0.4285], ["C", "1a", 0.6198, 0.7966, 0.6275], ["C", "1a", 0.7821, 0.547, 0.6664], ["C", "1a", 0.9226, 0.2027, 0.0817], ["H", "1a", 0.2402, 0.641, -0.0022], ["H", "1a", 0.4293, 0.6374, 0.2532], ["H", "1a", 0.4348, 0.8451, 0.7259], ["H", "1a", 0.4767, 0.3076, 0.6497], ["H", "1a", 0.7965, 0.9349, 0.5981], ["H", "1a", 0.7666, 0.1363, 0.8273], ["H", "1a", 0.7746, 0.358, 0.0346], ["H", "1a", 0.9395, 0.4918, 0.5605], ["H", "1a", 0.9313, 0.5573, 0.7547], ["H", "1a", 0.9771, 0.3589, 0.2854], ["O", "1a", 0.3443, 0.1998, 0.487], ["O", "1a", 0.472, 0.7947, 0.4907], ["O", "1a", 0.5579, 0.3647, 0.7353], ["O", "1a", 0.9058, 0.9895, 0.8623]], "relaxed_in": "r²SCAN+rVV10", "starting_structure": "a measured one from the Crystallography Open Database"}, "values": {"gap_slope_with_pressure_meV_per_GPa": -135, "gap_slope_with_log_volume_eV": 2.04, "least_direct_gap_slope_with_log_volume_eV": 1.08, "hydrostatic_bulk_modulus_GPa": 15.1}, "ground_state": {"method": "r²SCAN+rVV10", "program": "dft", "energy_above_hull_meV_per_atom": 188, "band_gap_eV": 3.27, "magnetic_order": "none"}, "notes_on_the_results": {"notes": ["With 2% less and more volume (steps of 0.02 in ln V), and the shape and atoms relaxed, the pressure changes by +0.33 and −0.28 GPa, which is a bulk modulus of 15.1 GPa. Each 1% of volume changes a by 0.34%, b by 0.33% and c by 0.24%, and the angles too.", "The r²SCAN+rVV10 gap changes by −42 meV when squeezed and by +40 meV when stretched, so dE/d ln V is 2.04 eV and dE/dP is −135.1 meV per GPa.", "The least direct gap changes by −22 meV when squeezed and by +21 meV when stretched, so its dE/d ln V is 1.08 eV and its dE/dP is −71.2 meV per GPa.", "The remaining notes are on the crystal's structure and ground state.", "Its volume ends 7% smaller than in the measured structure from which it began. The calculation leaves out thermal and zero-point expansion."]}, "run_times": {"this_property": ["r²SCAN+rVV10 relaxation in a fixed cell, 11 runs (23 atoms, 216 k-points): from 13 s (2 steps) to 96 s (8 steps) on 16 vCPUs, summing to 6.1 min.", "r²SCAN+rVV10 single point with band energies, 3 runs (23 atoms, bands at 106 k-points): from 8 s (60 k-points) to 8 s (48 k-points) on 16 vCPUs (AMD EPYC), summing to 24 s.", "Together these used 1.7 vCPU-hours."]}}